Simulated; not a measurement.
{"material": "amorphous SiO₂/largely crystalline HfO₂ with an oxide layer of 50% Ag and 50% Lu, at 10.9×10¹⁴ cations/cm²", "family": "thinner and thicker dipole layers between amorphous silica and largely crystalline hafnia", "design": {"dopant": "Lu", "codopant": "Ag", "share": 50, "cations": 12}, "added_cations_1e14_per_cm2": {"Ag": 5.44, "Lu": 5.44}, "method": "Learned potentials made this structure. NEP89 quenched the two films, and PET-MAD relaxed them, and then, with every mass set to 25 u, melted the middle of the stack at 5000 K, held it at 3200 K for 4.5 ps, cooled it to 1400 K in 9 ps and then to 100 K, and relaxed it. r²SCAN at 500 eV (PAW, Γ point, dipole correction) then relaxed it for up to 12 steps, towards 0.12 eV/Å. Atoms tagged 0 stayed where the potentials put them, and those tagged 2 moved as one body. The undoped stacks' and crystalline oxides' values were calculated beforehand in the DFT code, with the same PAW files. A threshold shift is the vacuum step of a blank, which is the same stack with a layer of HfO₂, less this stack's. The blank's layer has as many cations as this one. What HSE06 adds to the blank is taken from a blank with eight. No cell was tested for whether bonds still join the silica to the hafnia.", "check_against_measurements": "At this dose the method failed its check. With La, Al and Y, mean shifts from the blank were 0.37 V off, where predicting no shift gives 0.29, though the three came out in the measured order. From the stack with no layer, which wasn't the check's zero, they were 0.20 V off. The measured values were interpolated or scaled from other doses, and the other elements and quantities are unchecked at this one. No measured shift was compared for Ag. No measured shift was compared for Lu.", "limits": "There is no silicon channel, gate metal or fixed charge, and the layer was put at the interface by hand. The potentials have no explicit long-range electrostatics. PET-MAD's energies favour large dipoles more than r²SCAN's do, so it probably exaggerates differences between layers. The slab's free faces can set its gap. The melt's height is fixed by an assumed volume for each oxide, which the added thickness mostly repeats.", "note": "This is one small glass. Its step scatters from glass to glass by 0.6 to 1.2 V, depending on the layer, so only the mean of many is a prediction. A state's shares are as the DFT code divides it among the atoms, and another division would give other shares.", "zero_of_the_shifts": "The blank only adds HfO₂ to HfO₂, which should shift nothing, yet its vacuum step lies 0.41 ± 0.05 V from that of the stack with no layer, for an unknown cause. So the zero of these shifts is unsure by about that much, and those from the blank were mostly more negative than the measured ones.", "threshold_shift_of_all_cells_V": {"mean": -1.001, "standard_error": 0.092, "cells": 122, "mean_from_the_stack_with_no_layer": -0.573}, "r2SCAN": {"vacuum_step_hafnia_less_silica_eV": -1.563, "slab_gap_eV": 2.587, "highest_filled_state_shares": {"O": 0.42, "Si": 0.01, "Hf": 0.01, "Lu": 0.02, "Ag": 0.54}, "lowest_empty_state_shares": {"O": 0.4, "Si": 0.04, "Hf": 0.01, "Lu": 0.02, "Ag": 0.53}, "threshold_shift_V": 0.206, "largest_force_left_eV_per_angstrom": 0.069, "dopants": {"Ag": {"effective_coordination_number": 1.98, "oxygen_bond_angstrom": 2.147, "share_of_its_oxygens_on_Si": 0.67, "share_of_its_oxygens_on_Hf": 0.11}, "Lu": {"effective_coordination_number": 4.77, "oxygen_bond_angstrom": 2.183, "share_of_its_oxygens_on_Si": 0.3, "share_of_its_oxygens_on_Hf": 0.65}}, "Si_O_Si_bridges": 43, "oxygens_on_one_Si": 10, "O_O_bonds": 0}, "structure_from_the_learned_potentials": {"cell_angstrom": [10.5, 10.5, 30.0], "elements": "O Si O Si O O O Si Si Si Si O O O O O O O Si O O O O O O O O Si Si O O O Si Si Si Si O O O O O Si O Si Si O O Si O O O Si Si Si O O Si O O O O O O O O O O Si Si O O Si O O O O Hf O Hf O Hf O O O O O O O Hf O O O O Hf O Hf Hf Hf Hf Hf O O O O O O O O Hf Hf O O O O O O O O Hf Hf O O Hf O Hf O O Hf O Hf O Hf O O Hf O Hf O Hf Hf O Hf O O O O O O O Lu Ag O Lu Lu O Ag Ag Ag O O Lu O Ag Lu O Lu O Ag", "tags": "111000110111011110001100110111010010110011110001111000000001000001000001122112111111121221121221221122221211112111222112122222222112112122121122111111111111111111111111", "positions_angstrom": [[7.174, 2.674, 10.14], [3.749, 4.0, 14.522], [8.973, 5.242, 14.357], [8.991, 2.382, 6.463], [5.299, 9.043, 7.362], [9.316, 6.219, 5.377], [2.42, 3.647, 15.443], [10.373, 7.609, 11.592], [4.609, 7.704, 7.945], [0.908, 5.623, 10.082], [4.314, 2.655, 11.839], [0.904, 0.73, 13.019], [9.418, 9.768, 7.724], [0.825, 8.697, 12.346], [7.112, 5.34, 9.861], [1.825, 0.038, 10.558], [4.134, 5.31, 9.729], [3.86, 3.095, 8.25], [1.38, 1.75, 6.822], [6.755, 5.609, 5.369], [2.028, 6.795, 9.72], [4.508, 7.827, 9.54], [10.026, 8.776, 5.376], [5.055, 3.831, 6.11], [5.431, 3.799, 11.502], [8.57, 0.552, 10.1], [8.08, 2.36, 7.817], [3.567, 6.75, 10.322], [8.212, 5.851, 13.063], [6.753, 6.304, 13.581], [10.437, 7.407, 7.575], [5.108, 1.29, 12.339], [5.292, 5.45, 6.043], [2.692, 6.386, 6.394], [2.718, 0.999, 9.578], [8.342, 5.941, 9.003], [7.956, 4.509, 12.072], [9.864, 5.552, 9.531], [0.071, 2.704, 6.735], [8.96, 0.892, 5.758], [1.748, 4.268, 9.721], [4.614, 10.484, 13.265], [0.609, 6.134, 11.612], [1.683, 10.102, 12.144], [9.948, 10.167, 6.226], [8.339, 5.241, 7.562], [8.464, 3.611, 5.544], [7.655, 1.47, 9.136], [8.943, 7.18, 12.306], [3.74, 6.92, 11.864], [3.464, 3.251, 13.065], [4.161, 2.634, 6.728], [5.199, 0.071, 7.877], [8.218, 5.172, 5.943], [0.951, 0.298, 6.224], [2.693, 2.35, 6.056], [10.4, 7.28, 5.944], [2.547, 5.174, 7.487], [3.906, 0.121, 8.855], [10.191, 8.359, 10.112], [8.208, 7.57, 8.843], [5.4, 6.366, 7.41], [3.919, 6.022, 5.36], [6.625, 0.3, 8.585], [1.715, 1.569, 8.385], [3.378, 2.126, 10.608], [4.995, 1.237, 6.751], [9.597, 8.398, 8.574], [3.162, 4.442, 8.815], [3.12, 7.67, 7.288], [1.366, 6.71, 5.542], [6.913, 4.088, 10.886], [5.242, 3.756, 15.057], [1.908, 9.793, 24.636], [1.909, 6.295, 24.64], [0.152, 1.178, 18.892], [4.181, 4.551, 20.447], [1.906, 2.793, 24.637], [6.639, 9.782, 19.164], [7.353, 2.973, 17.308], [4.175, 1.204, 20.588], [3.016, 6.215, 20.642], [5.496, 2.806, 20.961], [5.76, 4.564, 18.998], [5.535, 6.289, 20.948], [4.313, 4.546, 22.627], [0.174, 9.799, 20.822], [9.562, 4.551, 22.626], [3.058, 8.044, 24.212], [6.315, 10.013, 17.123], [8.25, 6.102, 20.124], [9.566, 8.043, 22.627], [3.78, 8.134, 15.187], [3.055, 1.044, 24.209], [6.833, 1.046, 22.823], [6.736, 6.398, 18.819], [0.472, 9.793, 23.107], [5.723, 6.295, 23.111], [4.198, 7.876, 20.539], [9.369, 8.092, 20.408], [9.559, 1.05, 22.624], [1.588, 4.546, 22.822], [9.599, 9.797, 24.575], [9.597, 2.798, 24.576], [8.002, 8.209, 18.762], [9.6, 6.295, 24.582], [8.115, 9.772, 20.728], [3.572, 5.636, 14.382], [1.334, 9.901, 18.794], [9.525, 4.595, 20.537], [6.837, 4.547, 22.821], [4.481, 0.445, 14.793], [2.972, 2.865, 20.97], [2.634, 8.674, 19.64], [4.309, 1.045, 22.626], [7.16, 6.295, 24.64], [4.35, 9.796, 24.584], [5.702, 9.303, 13.0], [6.71, 2.71, 19.112], [8.304, 1.046, 24.208], [5.223, 9.8, 20.887], [4.35, 6.293, 24.58], [8.309, 8.044, 24.211], [1.592, 8.045, 22.821], [3.055, 4.543, 24.211], [7.156, 2.797, 24.638], [6.84, 8.044, 22.822], [5.719, 2.796, 23.11], [7.158, 9.794, 24.637], [9.323, 0.995, 20.425], [0.101, 8.091, 18.719], [5.72, 9.794, 23.111], [8.278, 2.943, 20.354], [7.587, 6.093, 17.061], [0.47, 2.796, 23.107], [0.162, 6.377, 20.957], [8.307, 4.546, 24.21], [1.584, 1.044, 22.82], [1.565, 2.777, 19.486], [0.472, 6.296, 23.111], [5.408, 1.127, 19.007], [2.527, 6.695, 15.809], [4.315, 8.051, 22.63], [4.346, 2.795, 24.579], [5.431, 8.015, 18.901], [2.238, 10.151, 17.034], [0.256, 4.431, 19.003], [0.225, 2.754, 21.023], [2.84, 4.237, 18.914], [7.268, 4.177, 15.561], [7.227, 9.887, 11.485], [2.601, 0.931, 19.415], [4.274, 9.731, 16.446], [7.914, 0.876, 16.562], [7.967, 0.882, 18.82], [2.185, 1.632, 16.119], [9.715, 1.036, 11.765], [10.386, 10.457, 14.716], [8.126, 2.254, 14.956], [3.11, 6.629, 17.586], [9.285, 7.696, 16.908], [9.237, 9.698, 16.282], [0.454, 4.394, 14.742], [4.906, 7.266, 13.492], [3.189, 9.925, 12.698], [1.624, 6.234, 19.046], [0.6, 6.868, 16.146], [7.273, 1.706, 13.15]]}, "structure_after_r2SCAN": {"cell_angstrom": [10.5, 10.5, 30.0], "elements": "O Si O Si O O O Si Si Si Si O O O O O O O Si O O O O O O O O Si Si O O O Si Si Si Si O O O O O Si O Si Si O O Si O O O Si Si Si O O Si O O O O O O O O O O Si Si O O Si O O O O Hf O Hf O Hf O O O O O O O Hf O O O O Hf O Hf Hf Hf Hf Hf O O O O O O O O Hf Hf O O O O O O O O Hf Hf O O Hf O Hf O O Hf O Hf O Hf O O Hf O Hf O Hf Hf O Hf O O O O O O O Lu Ag O Lu Lu O Ag Ag Ag O O Lu O Ag Lu O Lu O Ag", "tags": "111000110111011110001100110111010010110011110001111000000001000001000001122112111111121221121221221122221211112111222112122222222112112122121122111111111111111111111111", "positions_angstrom": [[7.219, 2.644, 10.137], [3.795, 3.989, 14.479], [9.136, 5.245, 14.25], [8.991, 2.382, 6.463], [5.299, 9.043, 7.362], [9.316, 6.219, 5.377], [2.492, 3.568, 15.387], [10.402, 7.638, 11.571], [4.609, 7.704, 7.945], [0.912, 5.63, 10.076], [4.345, 2.634, 11.792], [1.002, 0.805, 12.912], [9.418, 9.768, 7.724], [0.84, 8.731, 12.33], [7.103, 5.328, 9.838], [1.833, 0.008, 10.5], [4.139, 5.308, 9.722], [3.86, 3.095, 8.25], [1.38, 1.75, 6.822], [6.755, 5.609, 5.369], [2.024, 6.802, 9.699], [4.507, 7.823, 9.538], [10.026, 8.776, 5.376], [5.055, 3.831, 6.11], [5.472, 3.779, 11.468], [8.652, 0.538, 10.035], [8.08, 2.36, 7.817], [3.558, 6.745, 10.303], [8.325, 5.824, 12.987], [6.868, 6.192, 13.593], [10.437, 7.407, 7.575], [5.144, 1.245, 12.212], [5.292, 5.45, 6.043], [2.692, 6.386, 6.394], [2.72, 0.999, 9.563], [8.342, 5.941, 9.003], [8.042, 4.505, 11.993], [9.862, 5.558, 9.54], [0.071, 2.704, 6.735], [8.96, 0.892, 5.758], [1.749, 4.274, 9.721], [4.678, 10.427, 13.139], [0.63, 6.157, 11.604], [1.72, 10.116, 12.084], [9.948, 10.167, 6.226], [8.339, 5.241, 7.562], [8.464, 3.611, 5.544], [7.684, 1.446, 9.122], [8.961, 7.205, 12.261], [3.722, 6.896, 11.846], [3.518, 3.238, 13.024], [4.161, 2.634, 6.728], [5.199, 0.071, 7.877], [8.218, 5.172, 5.943], [0.951, 0.298, 6.224], [2.693, 2.35, 6.056], [10.4, 7.28, 5.944], [2.547, 5.174, 7.487], [3.906, 0.121, 8.855], [10.208, 8.371, 10.097], [8.208, 7.57, 8.843], [5.4, 6.366, 7.41], [3.919, 6.022, 5.36], [6.625, 0.3, 8.585], [1.715, 1.569, 8.385], [3.365, 2.136, 10.584], [4.995, 1.237, 6.751], [9.597, 8.398, 8.574], [3.162, 4.442, 8.815], [3.12, 7.67, 7.288], [1.366, 6.71, 5.542], [6.953, 4.064, 10.856], [5.298, 3.774, 14.988], [2.037, 9.916, 24.364], [2.038, 6.418, 24.368], [0.265, 1.282, 18.62], [4.3, 4.669, 20.174], [2.035, 2.915, 24.365], [6.793, 9.897, 18.941], [7.559, 3.125, 17.116], [4.289, 1.309, 20.302], [3.156, 6.348, 20.377], [5.609, 2.912, 20.7], [5.866, 4.678, 18.747], [5.678, 6.43, 20.666], [4.442, 4.668, 22.355], [0.3, 9.921, 20.564], [9.691, 4.674, 22.354], [3.187, 8.167, 23.94], [6.525, 10.114, 16.904], [8.375, 6.194, 19.86], [9.695, 8.166, 22.355], [3.983, 8.191, 14.98], [3.184, 1.166, 23.937], [6.962, 1.169, 22.551], [6.827, 6.522, 18.596], [0.601, 9.916, 22.835], [5.852, 6.418, 22.839], [4.316, 8.014, 20.277], [9.501, 8.202, 20.162], [9.688, 1.172, 22.352], [1.716, 4.668, 22.55], [9.728, 9.92, 24.303], [9.726, 2.92, 24.304], [8.107, 8.302, 18.56], [9.729, 6.418, 24.31], [8.258, 9.89, 20.495], [3.596, 5.626, 14.333], [1.443, 10.006, 18.544], [9.637, 4.697, 20.272], [6.966, 4.669, 22.549], [4.646, 0.414, 14.663], [3.095, 2.978, 20.676], [2.752, 8.882, 19.5], [4.438, 1.167, 22.354], [7.289, 6.417, 24.368], [4.479, 9.919, 24.312], [5.748, 9.237, 12.817], [6.831, 2.829, 18.877], [8.433, 1.168, 23.936], [5.378, 9.924, 20.628], [4.479, 6.415, 24.308], [8.438, 8.167, 23.939], [1.721, 8.167, 22.549], [3.184, 4.665, 23.939], [7.285, 2.92, 24.366], [6.969, 8.166, 22.55], [5.848, 2.919, 22.838], [7.287, 9.916, 24.365], [9.459, 1.124, 20.175], [0.224, 8.184, 18.473], [5.849, 9.917, 22.84], [8.395, 3.066, 20.129], [7.65, 6.216, 16.832], [0.599, 2.918, 22.836], [0.29, 6.485, 20.698], [8.436, 4.668, 23.938], [1.713, 1.167, 22.548], [1.695, 2.896, 19.191], [0.601, 6.419, 22.839], [5.519, 1.246, 18.73], [2.571, 6.89, 15.569], [4.444, 8.173, 22.358], [4.475, 2.917, 24.307], [5.512, 8.158, 18.6], [2.373, 10.065, 16.792], [0.354, 4.538, 18.726], [0.366, 2.868, 20.744], [2.952, 4.386, 18.657], [7.34, 4.307, 15.371], [7.322, 9.857, 11.394], [2.728, 1.068, 19.095], [4.472, 9.707, 16.333], [8.084, 1.019, 16.364], [8.077, 1.018, 18.623], [2.259, 1.523, 15.86], [9.711, 1.121, 11.759], [10.53, 10.562, 14.61], [8.202, 2.37, 14.733], [3.121, 6.869, 17.352], [9.372, 7.794, 16.678], [9.388, 9.821, 16.152], [0.557, 4.368, 14.715], [5.029, 7.206, 13.378], [3.224, 9.906, 12.627], [1.712, 6.326, 18.826], [0.639, 7.016, 15.83], [7.214, 1.665, 13.079]]}, "run_times": ["melt and quench of 2 cells with the learned potential PET-MAD, 64 runs (168 atoms): 2,308 to 5,326 s each on 4 vCPUs (AMD EPYC, Intel Xeon).", "r²SCAN relaxation, 125 runs (168 atoms): 147 to 1,434 s each on 16 vCPUs (AMD EPYC, Intel Xeon).", "HSE06 single point, 4 runs (168 atoms): 546 to 1,213 s each on 16 vCPUs (AMD EPYC, Intel Xeon)."]}